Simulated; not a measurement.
{"formula": "Ti8PdSn2", "space_group": "C2/m", "property": "magnetocrystalline anisotropy and orbital moments", "method": {"name": "r²SCAN with spin–orbit coupling, in the projected form, by second variation, summed by tetrahedra, without the spins' canting", "program": "dft", "known_error": "On 20 ferromagnetic metals in our tests, given their measured structures and orders, it had the measured easy direction for 16 and the anisotropy constant within a factor of two for 10, but another order can reverse its sign. r²SCAN has no unique form for spins that can tilt. On 60 random magnets with small cells, in the DFT code but with smearing, older PAW data and coarser k-meshes, the spin–orbit part in its multicollinear form, which we trust less, differed from the projected form's by a median of 21%, and had the other sign for 6."}, "notes": ["The anisotropy is for 0 K, and includes the dipolar energy. We haven't tested the orbital moments against measurements.", "The remaining notes are on the crystal's structure and ground state.", "r²SCAN can give a metal moments that are too large, or that the real one lacks, and can choose the wrong order."], "caution": "The crystal's structure or ground state is in some doubt; see the notes after the results.", "structure": {"cell": {"a": 15.427, "b": 4.663, "c": 5.407, "beta": 91.94}, "sites": [["Ti", "4i", 0.0852, 0, 0.5596], ["Ti", "4i", 0.1654, 0, 0.119], ["Ti", "4i", 0.2672, 0, 0.6602], ["Ti", "4i", 0.4559, 0, 0.7196], ["Pd", "2a", 0, 0, 0], ["Sn", "4i", 0.3511, 0, 0.19]], "relaxed_in": "r²SCAN", "starting_structure": "a calculated one from the Alexandria database"}, "values": {"anisotropy_constant_MJ_per_m3": 0.071, "anisotropy_energy_meV_per_magnetic_atom": 0.011, "easy_axis": "b", "hard_axis": "[2 0 −3]", "direction_is_clear_of_the_k_point_error": false, "orbital_moments_μB": {"spins along b": {"Ti1": -0.01, "Ti2": -0.01, "Ti3": -0.012, "Ti4": -0.009}, "spins along [0.19 0 1]": {"Ti1": -0.009, "Ti2": -0.015, "Ti3": -0.016, "Ti4": -0.01}}}, "ground_state": {"method": "r²SCAN", "program": "dft", "energy_above_hull_meV_per_atom": 64, "magnetic_order": "antiferromagnetic"}, "notes_on_the_results": {"notes": ["In the calculated order, spins are opposed in all of the Ti1–Ti1 pairs at 2.69 Å and in all of the Ti1–Ti2 pairs at 2.72 Å. An element's sites are numbered as they come in the structure. The real crystal's pattern can be another.", "Spin–orbit coupling is added to the collinear state by second variation. In r²SCAN the spin moments within atomic spheres are Ti1 ±0.57, Ti2 ±0.74, Ti3 ±0.84, Ti4 ±0.60 μB.", "The easiest direction comes out as b. Spins along [0.19 0 1] cost 0.0108 meV per magnetic atom more, and along [2 0 −3], the hardest, 0.0165. The barrier between the first two is K = 0.071 MJ/m³, to within about 0.044 from the k-points and how they are summed. K is too near its error, so which direction is easier isn't settled.", "In meV per magnetic atom, the energy along [0.19 0 1] less that along b is made of +0.0048 from spin–orbit coupling in second variation with smearing, +0.0033 from removing the smearing and +0.0026 from the dipolar fields between the atoms (without a sample's shape). Half the change in each element's spin–orbit energy is Ti −0.0008, Pd +0.0047, Sn +0.0009. That splits what two elements cause together equally between them, and would add up to the first part if second order were exact. The shares leave out what removing the smearing adds, so they are at best a rough guide to which element causes the anisotropy.", "Orbital moments are means over a site's atoms, projected on orthogonalised (Löwdin) atomic orbitals, in second variation, and positive where parallel to the atom's spin.", "The dipolar part is summed over the spin density of the run without spin–orbit coupling. It leaves out each atom's field on itself, taking an atom to be all the points that lie nearest to it. With touching spheres as the atoms, it would be +0.0029 meV per magnetic atom, in place of +0.0026.", "In its projected form, r²SCAN sees the spin density only along the direction that is being tested, so a tilt of the spins away from that direction has no exchange field. Symmetry lets the spins cant when they lie along some of these directions. The projected form leaves out the energy of that canting, which can exceed the whole anisotropy, and reverse its sign.", "The finest k-mesh has 1,536 points. The directions' energies are summed on it by tetrahedra, which have no smearing but converge more slowly with the k-mesh. The density, the spin and orbital moments and the elements' shares have a Gaussian smearing of 0.1 eV. The PAW data and the cutoff, of 429 eV, are the defaults of the DFT code.", "The remaining notes are on the crystal's structure and ground state.", "Against the structure on which the magnetic orders were first compared, the lowest one's relaxation strains the crystal by up to 1.4% and shifts atoms by up to 0.06 Å."]}, "run_times": {"this_property": ["r²SCAN single point (11 atoms, 192 k-points, spin-polarised): 1.9 min on 4 vCPUs (Intel Xeon).", "NumPy and SciPy, dipolar sum over the spin density: 9 s on 4 vCPUs (Intel Xeon).", "r²SCAN single point with force-theorem magnetic anisotropy, continued from the converged state (11 atoms, 192 k-points, 1,536-point k-mesh for the non-self-consistent bands, spin-polarised): 20 min on 4 vCPUs (Intel Xeon).", "Together these used 89 vCPU-minutes."]}}